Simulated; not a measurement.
{"material": "P-6m2 NbN(10-11) on P6₃/mmc Ti(0001)", "family": "joints between two conductors", "design": {"substrate": "Ti", "film": "NbN P-6m2", "fit": 1}, "method": "One abrupt interface between two stoichiometric slabs in vacuum, at 0 K, with the film strained to the substrate. Each crystal was relaxed beforehand in r²SCAN+rVV10 in VASP. The learned potential PET-MAD ranked its faces and endings, and with D3 chose the arrangement, and but for a ferromagnet set the film's thinning and inner displacements and each slab's far face, which DFT holds as they are. r²SCAN+rVV10 in our DFT code (PAW, 480 eV, dipole correction) relaxed up to 6 Å on each side of the interface, and the same atoms of each slab alone, for up to three pairs of endings. The values are those of the pair with the highest work of separation less what its two cuts cost in the potential.", "check_against_measurements": {"summary": "The works were compared with published values for 30 pairs. The 6 pairs of solid elements, whose values rest on estimated surface energies, were 0.27 J/m² off (root mean square), but the 24 of a metal on a carbide, nitride or boride, mostly measured as liquid drops and then raised by 28% (the median by which the solid metals' calculated surface energies exceed their liquids' measured surface tensions), were 1.3 J/m² too high on average, and their differences hardly beat predicting none (1.15 against 1.26 J/m²). The work functions of 41 faces, nearly all of elements, were 0.31 eV off, and 0.11 eV too low on average. Works between other compounds, and the distance, are unchecked. About a fifth of the library was added after this comparison: most of its magnets, ordered alloys and semimetals, every crystal of over 24 atoms, and those with Pr, Nd or a noble gas.", "properties": {"work of separation": {"bar": "missed, with an error in a change of 1.18 J/m², against a bar of 0.45 and 1.44 for predicting no change", "least_change_taken_as_resolved": "1.45 J/m²"}, "contact potential": {"bar": "missed, with an error in a change of 0.41 eV, against a bar of 0.30 and 0.82 for predicting no change", "least_change_taken_as_resolved": "0.45 eV"}}}, "warnings": ["Nothing tests whether the two crystals would react, or whether this interface could be grown. Other faces, endings or oxygen contents can give very different values."], "substrate": {"formula": "Ti", "space_group": "P6_3/mmc", "lattice_lengths_A": [2.93, 2.93, 4.638], "face": "(0001)", "cells_in_the_ending": 1, "outer_planes_before_relaxing": "Ti, Ti at 2.3 Å", "bare_work_function_eV": 4.68}, "film": {"formula": "NbN", "space_group": "P-6m2", "lattice_lengths_A": [2.948, 2.948, 2.873], "face": "(10-11)", "cells_in_the_ending": 1, "outer_planes_before_relaxing": "Nb, N at 0.3 Å, Nb at 1.9 Å, N at 2.2 Å", "bare_work_function_eV": 3.68}, "fit": "4 cells of NbN(10-11) on 6 of Ti(0001), with [1-210] along [11-20], in 44.6 Å² and 86 atoms; the film is strained by −0.6% and −1.0% in the plane and +0.4% along its normal", "values": {"work_of_separation_J_per_m2": 4.14, "shortest_distance_across_A": 2.23, "contact_potential_eV": -1.01}, "standard_errors": {}, "definitions": {"work_of_separation_J_per_m2": "The energy to part the interface into two relaxed slabs, with the film still strained.", "shortest_distance_across_A": "The shortest distance between an atom of the substrate and one of the film.", "contact_potential_eV": "The film's work function less the substrate's, on the bare faces that join."}, "search": ["the learned potential PET-MAD, with D3's dispersion, relaxed 32 placings, and has a work of separation of 4.78 J/m² for this one", "Ti ends, before relaxing and in one cell of its face, in Ti, Ti at 2.3 Å", "NbN ends, before relaxing and in one cell of its face, in Nb, N at 0.3 Å, Nb at 1.9 Å, N at 2.2 Å"], "other_endings": [], "bonding": "shortest distance across 2.23 Å (N–Ti, the film's atom first); contacts within 1.17 times their covalent radii and 0.7 Å of both atoms' shortest: N–Ti 9.0 per nm² at 2.23–2.26 Å, Nb–Ti 22.4 per nm² at 2.67–3.26 Å", "structure": {"cell_A": [[2.93, 0.0, 0.0], [0.0, 15.225, 0.0], [0.0, 0.0, 38.4]], "symbols": "Ti Ti Ti Ti Ti Ti Ti Ti Ti Ti Ti Ti Ti Ti Ti Ti Ti Ti Ti Ti Ti Ti Ti Ti Ti Ti Ti Ti Ti Ti N Nb N Nb N Nb N Nb N Nb N Nb N Nb N Nb N Nb N Nb N Nb N Nb N Nb N Nb N Nb N Nb N Nb N Nb N Nb N Nb N Nb N Nb N Nb N Nb N Nb N Nb N Nb N Nb", "substrate_atoms": 30, "positions_from_the_learned_potential_A": [[1.46, 0.85, 7.7], [0.0, 1.69, 9.87], [1.46, 0.85, 12.23], [2.78, 1.75, 14.84], [1.65, 0.36, 17.12], [2.92, 3.38, 7.7], [1.46, 4.23, 9.87], [2.93, 3.38, 12.23], [1.4, 4.14, 14.41], [0.63, 3.44, 17.11], [1.46, 5.92, 7.7], [0.0, 6.77, 9.87], [1.46, 5.92, 12.23], [0.22, 6.95, 14.41], [1.9, 5.7, 16.34], [2.92, 8.46, 7.7], [1.46, 9.3, 9.87], [2.93, 8.46, 12.23], [1.63, 9.37, 14.83], [2.72, 7.96, 17.12], [1.46, 11.0, 7.7], [0.0, 11.84, 9.87], [1.46, 11.0, 12.23], [0.07, 11.75, 14.41], [0.83, 11.05, 17.11], [2.92, 13.53, 7.7], [1.46, 14.38, 9.87], [-0.0, 13.53, 12.23], [1.24, 14.56, 14.41], [2.49, 13.31, 16.33], [0.72, 8.74, 30.7], [2.19, 7.26, 30.46], [0.73, 6.72, 28.87], [0.73, 8.89, 28.57], [2.19, 8.39, 26.95], [0.72, 6.77, 26.64], [2.19, 6.26, 25.04], [2.19, 8.45, 24.72], [0.74, 7.94, 23.12], [2.21, 6.32, 22.8], [2.21, 9.63, 21.26], [0.76, 8.0, 20.87], [2.29, 7.55, 19.27], [0.83, 5.87, 18.9], [0.72, 1.13, 30.7], [2.19, 14.87, 30.46], [0.73, 14.33, 28.87], [0.73, 1.28, 28.57], [2.19, 0.78, 26.95], [0.72, 14.38, 26.64], [2.19, 13.88, 25.04], [2.19, 0.83, 24.72], [0.71, 0.33, 23.12], [2.17, 13.93, 22.8], [2.17, 2.02, 21.26], [0.69, 0.38, 20.87], [2.09, 15.17, 19.26], [0.63, 13.48, 18.9], [2.19, 4.94, 30.7], [0.73, 3.45, 30.46], [2.19, 2.91, 28.87], [2.19, 5.08, 28.57], [0.73, 4.58, 26.95], [2.19, 2.96, 26.64], [0.72, 2.46, 25.04], [0.72, 4.64, 24.72], [2.19, 4.14, 23.13], [0.72, 2.51, 22.81], [0.76, 5.83, 21.2], [2.21, 4.2, 20.87], [0.74, 3.73, 19.28], [2.2, 2.08, 19.06], [2.19, 12.55, 30.7], [0.73, 11.06, 30.46], [2.19, 10.52, 28.87], [2.19, 12.7, 28.57], [0.73, 12.19, 26.95], [2.19, 10.58, 26.64], [0.72, 10.07, 25.04], [0.72, 12.25, 24.72], [2.19, 11.75, 23.12], [0.73, 10.13, 22.81], [0.69, 13.44, 21.2], [2.18, 11.81, 20.86], [0.71, 11.34, 19.28], [2.18, 9.7, 19.06]], "relaxed_positions_A": [[1.46, 0.85, 7.7], [0.0, 1.69, 9.87], [1.46, 0.85, 12.23], [2.92, 1.69, 14.63], [1.7, 0.4, 17.12], [2.92, 3.38, 7.7], [1.46, 4.23, 9.87], [2.93, 3.38, 12.23], [1.54, 4.15, 14.46], [0.56, 3.42, 17.13], [1.46, 5.92, 7.7], [0.0, 6.77, 9.87], [1.46, 5.92, 12.23], [0.11, 6.88, 14.41], [1.7, 5.79, 16.4], [2.92, 8.46, 7.7], [1.46, 9.3, 9.87], [2.93, 8.46, 12.23], [1.47, 9.3, 14.63], [2.68, 8.01, 17.12], [1.46, 11.0, 7.7], [0.0, 11.84, 9.87], [1.46, 11.0, 12.23], [-0.08, 11.76, 14.46], [0.89, 11.03, 17.13], [2.92, 13.53, 7.7], [1.46, 14.38, 9.87], [0.0, 13.53, 12.23], [1.36, 14.5, 14.41], [2.69, 13.4, 16.4], [0.73, 8.79, 30.75], [2.19, 7.3, 30.5], [0.73, 6.76, 28.91], [0.73, 8.93, 28.61], [2.19, 8.43, 27.0], [0.73, 6.82, 26.68], [2.19, 6.31, 25.09], [2.19, 8.49, 24.77], [0.73, 7.98, 23.17], [2.2, 6.36, 22.85], [2.21, 9.67, 21.3], [0.76, 8.03, 20.92], [2.28, 7.58, 19.3], [0.78, 5.9, 18.95], [0.73, 1.18, 30.75], [2.19, 14.92, 30.5], [0.73, 14.38, 28.91], [0.73, 1.32, 28.61], [2.19, 0.82, 27.0], [0.73, 14.43, 26.68], [2.19, 13.92, 25.09], [2.19, 0.88, 24.77], [0.72, 0.37, 23.17], [2.18, 13.98, 22.85], [2.17, 2.06, 21.3], [0.7, 0.42, 20.92], [2.1, 15.2, 19.3], [0.67, 13.51, 18.95], [2.19, 4.98, 30.75], [0.73, 3.5, 30.5], [2.19, 2.96, 28.91], [2.19, 5.13, 28.61], [0.73, 4.63, 27.0], [2.19, 3.01, 26.68], [0.73, 2.5, 25.09], [0.72, 4.68, 24.77], [2.19, 4.18, 23.17], [0.72, 2.56, 22.86], [0.74, 5.86, 21.25], [2.19, 4.24, 20.93], [0.71, 3.76, 19.33], [2.18, 2.13, 19.1], [2.19, 12.6, 30.75], [0.73, 11.11, 30.5], [2.19, 10.57, 28.91], [2.19, 12.74, 28.61], [0.73, 12.24, 27.0], [2.19, 10.62, 26.68], [0.73, 10.11, 25.09], [0.72, 12.3, 24.77], [2.19, 11.79, 23.17], [0.73, 10.17, 22.86], [0.71, 13.48, 21.25], [2.19, 11.85, 20.93], [0.74, 11.37, 19.33], [2.2, 9.74, 19.1]], "largest_force_eV_per_A": 0.026}, "run_times": ["structure search with the learned potential PET-MAD and D3 (86 atoms): 87 s on 16 vCPUs (Intel Xeon).", "r²SCAN+rVV10 relaxation of a slab in our DFT code, 3 runs (30 to 86 atoms): 46 to 245 s each on 16 vCPUs (AMD EPYC).", "r²SCAN+rVV10 single point of a slab in our DFT code, 3 runs (30 to 86 atoms): 22 to 204 s each on 16 vCPUs (AMD EPYC)."]}